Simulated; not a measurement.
{"formula": "Cr2P5O15", "space_group": "P2/c", "property": "orbital make-up of the electronic states", "method": {"name": "r²SCAN+U (U = 1 eV on Cr), with Löwdin's projections of the states", "program": "our DFT code", "known_error": "In our tests on eleven compounds of Cr to Ni, VASP's U, which acts on other orbitals than our DFT code's, gave the d states 1 to 9 points more of the valence edge, in one made the lowest empty state another band's, and moved the d states' centre up by up to 0.4 eV and the anion's p down by up to 0.6 in the five where those were compared, while another choice of orbitals often changes a share by 10 to 60% of itself."}, "notes": ["Our DFT code projects the states on free atoms' orbitals, made orthogonal by Löwdin's method, and our own script averages over energy, so counts and shares are approximate.", "A shell's centre is the mean energy of the middle 80% of its filled states, over all its element's atoms, and its marks are the means around their 10% and 90% points. Its count includes its share of the bonds, so a formally empty shell has one too.", "Energies are from the valence-band top, and states are counted down to −12 eV. A shell may have gaps between its marks, so its centre is a mean and needn't be a level. Weight in a distant band can pull a mark far out, and the centre too.", "The U lowers the filled states of the shell that it acts on and raises the empty ones, so these figures depend on its size.", "The shares of the highest filled and the lowest empty state are means over any states that are degenerate with them. Those within 0.3 eV can differ, since a flatter band nearby can outweigh that state.", "The rest of the states lies in shells that aren't named, such as most elements' outer s, or in no orbital, as between the atoms. Most metals' empty p shells aren't projected on, so their neighbours' counts and shares take in part of that weight.", "The remaining notes are on the crystal's structure and ground state.", "In our tests on oxides, the gap in r²SCAN with a U missed measured ones by 0.5 eV on average, and was about as often too wide as too narrow.", "r²SCAN+U can choose the wrong magnetic order, or give one to a crystal that really has none."], "caution": "Some of these results are doubtful; see the notes after them.", "structure": {"cell": {"a": 5.24, "b": 8.063, "c": 13.343, "beta": 106.52}, "sites": [["Cr", "4g", 0.0767, 0.2083, 0.4695], ["P", "2e", 0, 0.4324, 0.25], ["P", "4g", 0.3523, 0.3235, 0.893], ["P", "4g", 0.5075, -0.0149, 0.8591], ["O", "2f", 0.5, 0.0934, 0.25], ["O", "4g", 0.0689, 0.3421, 0.164], ["O", "4g", 0.1549, 0.3021, 0.9523], ["O", "4g", 0.2015, 0.0112, 0.582], ["O", "4g", 0.2466, 0.4454, 0.7972], ["O", "4g", 0.3541, 0.1246, 0.4091], ["O", "4g", 0.3575, 0.155, 0.8267], ["O", "4g", 0.3668, 0.3662, 0.5518]], "relaxed_in": "r²SCAN+U (U = 1 eV on Cr)", "starting_structure": "a calculated one from the Materials Project"}, "values": {"filled_shells": {"Cr 3d": {"electrons_per_atom": 4.1, "centre_eV": -3.44, "lower_mark_eV": -7.6, "upper_mark_eV": -1.1}, "P 3p": {"electrons_per_atom": 0.9, "centre_eV": -8.28, "lower_mark_eV": -11.0, "upper_mark_eV": -4.9}, "O 2p": {"electrons_per_atom": 4.7, "centre_eV": -6.16, "lower_mark_eV": -9.3, "upper_mark_eV": -3.9}}, "shares_within_0.3_eV_of_the_valence_band_top_percent": {"Cr 3d": 76, "O 2p": 12, "P 3p": 1, "the rest": 11}, "shares_within_0.3_eV_of_the_conduction_band_bottom_percent": {"Cr 3d": 72, "O 2p": 19, "P 3p": 2, "the rest": 8}, "shares_of_the_highest_filled_state_percent": {"Cr 3d": 76, "O 2p": 14, "P 3p": 1, "the rest": 10}, "shares_of_the_lowest_empty_state_percent": {"Cr 3d": 72, "O 2p": 16, "P 3p": 3, "the rest": 9}, "other_spins_edge_below_the_valence_band_top_eV": 3.31, "other_spins_edge_above_the_conduction_band_bottom_eV": 2.51, "top_and_bottom_have_opposite_spins": false}, "ground_state": {"method": "r²SCAN+U", "program": "our DFT code", "energy_above_hull_meV_per_atom": 61, "magnetic_order": "ferromagnetic", "kind_of_order_is_decided_in_this_method": false}, "notes_on_the_results": {"notes": ["What a shell has below the lowest energy that is counted, as in the 2s bands of N, O and F, is left out, so its count can be short. That limit may run through a band here, so the marks and centres of P 3p may depend on it.", "The remaining notes are on the crystal's structure and ground state.", "The magnetic order is undecided, since the lowest states are too close to rank with confidence.", "The electrons with a U may settle in several states, and this is the lowest that a search found in this cell."]}, "run_times": {"this_property": ["Our DFT code, r²SCAN+U single point with density of states (44 atoms, 72 k-points, 385-point k-mesh for the density of states, spin-polarised): 13 min on 16 vCPUs (AMD EPYC)."]}}